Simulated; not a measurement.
{"formula": "Li2RuBr6", "space_group": "P-31m", "property": "Mössbauer parameters", "of": {"nucleus": "99Ru"}, "method": {"name": "r²SCAN+rVV10", "program": "dft", "known_error": "In our tests its isomer shifts missed 11 measured ones by 0.06 mm/s on average, of a range of 1.9."}, "notes": ["The parameters are for atoms at rest. Velocities are for the γ ray of 89.4 keV. The coupling is eQVzz, for the excited level's tabulated quadrupole moment Q of +231 mb (Stone, IAEA, INDC(NDS)-0833, 2021).", "The hyperfine field rests on the calculated magnetic order, leaves out its orbital and dipolar parts, which can be as large, and isn't given as a value. In our tests on two oxides, with parallel spins, it was 0.9 and 2.9 times the measured one.", "The isomer shift is against Ru metal, from the density at the nucleus by a straight line that is fitted to the measured shifts of 11 sites. Four of those are complex ions, which we calculated in salts of our own choice. We haven't compared this nucleus's calculated couplings with measured ones.", "The gradients are those of the magnetic state, whose order, uneven filling of the orbitals or slight distortion can give a site a gradient or an asymmetry that the structure's symmetry forbids.", "The gradient at Ru depends on how its open d shell is filled, which spin–orbit coupling, left out here, can change. In our tests on four salts of Fe with nearly degenerate d orbitals, the splittings were mostly 1.6 to 3 times too large.", "The remaining notes are on the crystal's structure and ground state.", "Without a U, the gap in r²SCAN+rVV10 of a compound with moments on an open d shell can be several times too narrow.", "r²SCAN+rVV10 can choose the wrong magnetic order, or give one to a crystal that really has none."], "caution": "The crystal's structure or ground state is in some doubt; see the notes after the results.", "values": {"sites": {"Ru": {"isomer_shift_mm_per_s": -0.48, "quadrupole_coupling_mm_per_s": 1.55, "Vzz_1e21_V_per_m2": 20.0, "asymmetry": 0.02, "Vzz_axis": "at 45° to its shortest bond (to Br)", "contact_hyperfine_field_T": null}}}, "structure": {"cell": {"a": 6.502, "c": 6.132}, "sites": [["Li", "2c", "1/3", "2/3", 0], ["Ru", "1a", 0, 0, 0], ["Br", "6k", 0.3124, 0, 0.237]], "relaxed_in": "r²SCAN+rVV10", "starting_structure": "a calculated one, made by putting other elements into a structure from the Materials Project or the Crystallography Open Database and relaxing it with the learned potential PET-OMat"}, "ground_state": {"method": "r²SCAN+rVV10", "program": "dft", "energy_above_hull_meV_per_atom": 0, "magnetic_order": "antiferromagnetic"}, "notes_on_the_results": {"notes": ["At Ru the calculation gives a contact hyperfine field of size 30.8 T.", "By Löwdin's projections, Ru's d orbitals hold 6.70 electrons, and dxy + dx²−y² − (dxz + dyz)/2 − dz² is +0.59, with z along the axis of Vzz. These counts move charge from anions to cations, so they compare only between sites with like neighbours, and to about 0.03 electron. A positive imbalance makes Vzz more positive, but uneven p orbitals, which aren't counted, often outweigh it.", "The remaining notes are on the crystal's structure and ground state.", "In its magnetic order, a distortion strains the crystal by up to 0.5% and shifts atoms by up to 0.01 Å, which is averaged out in the structure that is given.", "The ground state leaves out spin–orbit coupling, which is strong on Ru, and can change or remove the moments, and with them the order and any gap."]}, "run_times": {"this_property": ["r²SCAN+rVV10 single point with electric field gradients (18 atoms, 96 k-points, spin-polarised): 63 s on 16 vCPUs (Intel Xeon).", "r²SCAN+rVV10 single point (18 atoms, 96 k-points, spin-polarised): 83 s on 16 vCPUs (Intel Xeon).", "Together these used 39 vCPU-minutes."]}}